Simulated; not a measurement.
{"film": "amorphous In–Ga–Zn oxide (In:Ga:Zn = 2:1:1)", "defect": "one added H", "method": "Plane-wave PAW DFT in VASP 6.6.1, with the potentials In_d, Ga_d_GW, Zn, O and H, at 450 eV, in a periodic amorphous cell of about 72 metal atoms, made self-consistent at the one k-point (¼, ¼, ¼). Each run begins with a rough one in PBEsol, which in a charged cell gives a BRMIX warning, as it starts from neutral atoms. Every run is a single point at a structure that r²SCAN relaxed in our DFT code, in a cell that a learned potential had quenched. A defect's structure is a minimum from a search about one site. It needn't be the lowest there, nor its charge the stable one. The cell has one defect for about 100 O, and a uniform background cancels any charge. Its O are matched to the perfect film's by the least movement, which also names any vacant site, and a distance from the defect is from the nearest of that site and its H. r²SCAN and LAK are meta-GGAs, and HSE06 is a screened hybrid. A shift is a core electron's binding energy, as XPS sees it, less its element's mean in the perfect cell. An initial-state shift has no hole, and is that of the depth of r²SCAN's 1s level, for the metals too. A shift with the hole comes from the cost in total energy of taking an electron from one atom's O 1s, In 3d, Ga 2p or Zn 2p shell and out of the cell, while the valence electrons relax, without spin, and the atoms and the other core electrons are held. That cost less the 1s level's depth is set against its mean over eight O, or two atoms of that metal, drawn at random from the perfect cell, and the difference is added to the initial-state shift. A defect's cell is aligned with the perfect one on the levels of the half of the atoms that lie furthest from the defect. The atoms described are any hydroxyl's O, the nearest metal to any H on metal and, where electrons are trapped, the nearby metal or pair of metals whose spheres gain most s electrons in r²SCAN. Beside an H, those must also match the metals that hold the electrons in our DFT code. If that leaves no O or no metal, the most changed one is added, which is that within 4 Å whose 1s level the defect moves most, up or down. In, Ga and Zn count as bonded to O within 2.65, 2.35 and 2.5 Å, and to H within 2.45, 2.2 and 2.25, and H to O within 1.3.", "film's_making": "The film is modelled by 8 cubic, periodic and stoichiometric cells of 171 atoms, with no surface and no hydrogen of their own. A learned potential cooled each from a melt, at 10 K/ps from 1,900 to 700 K, at no pressure. r²SCAN relaxed the cells to zero pressure, though a cube keeps a shear stress of about 1 GPa, and aged them: it put a vacancy (neutral, and +2) or a proton at each O, or a hydride beside each metal atom, relaxed, undid that and relaxed again, and kept any form that was over 0.04 eV lower with no O–O or metal–metal bond. A wider search can still find lower ones. A sputtered or ALD film isn't made so, and its structure may differ.", "known_errors": "An initial-state shift can have the wrong sign beside a defect: in our first 450 or so defects, r²SCAN's hole added 0.4 to 1.0 eV at a hydroxyl, and took 0.3 to 1.0 eV from a metal with trapped electrons, 0.2 ± 0.1 from a hydride's metal and 0.1 ± 0.2 from an O beside a vacancy. Beside a charged defect that was alone, with no free carriers, the shifts would be roughly 0.2 eV higher for each positive charge and lower for each negative one, which can be 100% of them, and that isn't added. The few drawn atoms leave the zero of the shifts with a hole unsure by about 0.04 eV, or 8% of a shift of 0.5 eV. In five defects' cells, a cutoff of 600 eV or four k-points moved r²SCAN's shifts by at most 0.01 eV, or 2% of their mean size. Between gases, such shifts were within about 5% of those of PySCF with all electrons, though each metal had only two or three gases. No larger cell was tried, and no second code has repeated a film.", "lab_check": "Against hydroxyls' measured O 1s shifts in eight crystalline hydroxides and oxyhydroxides, r²SCAN's were 14% (0.16 eV) off on average, mostly too small, which passes our bar of 25%. LAK's and HSE06's were 12% off. In amorphous InGaZnO₄, ZnGa₂O₄ and ZnAl₂O₄, seven separations of O 1s from a metal's line, less the same in that metal's own oxide, were 92% (0.23 eV) off in r²SCAN, which misses that bar, though the sources themselves scatter by 0.1 to 0.3 eV. The shifts of metal–metal bonds in GaSe and InSe had the right sign and were 33% too small, but are too few for a test. No shift at a vacancy or a hydride was checked.", "series": "XPS shifts: added H atoms in amorphous In–Ga–Zn oxide (In:Ga:Zn = 2:1:1)", "cell": {"name": "cell 1, site 74", "atoms_with_no_defect": "In36 Ga18 Zn18 O99", "side_Å": 13.07, "film's_density_g/cm³": 6.1}, "charge": "−1", "hydrogen_is": "a hydroxyl", "atoms_within_4_Å_of_the_defect_or_described_below,_by_their_numbers_in_this_cell,_xyz_in_Å": "H 171: 0.00 0.00 0.00; O 167: -0.81 -0.53 -0.19; O 118: 1.35 0.68 0.92; Zn 69: -2.33 0.64 -0.36; O 117: 0.84 0.35 -2.29; O 73: 1.32 -2.06 -0.33; Zn 64: 0.08 0.48 2.43; In 12: -0.02 -1.54 -2.07; In 30: -0.87 -2.50 1.05; O 74: -1.47 2.37 -0.75; O 83: -0.04 -1.41 2.61; In 11: 2.73 -0.95 0.78; Ga 53: 1.93 2.40 0.96; O 149: -1.48 1.60 2.43; In 14: -0.11 2.32 -2.48; Zn 58: -1.38 3.07 1.06; O 143: 0.52 3.55 1.19; O 146: -1.99 -1.67 -2.86; O 84: -3.21 0.88 -2.15; O 90: -3.81 0.86 0.84; In 21: -3.55 -2.15 -0.19", "about_this_form": ["Its H is bonded as at charge +1, and metals nearby trap the two further electrons. Except in Ga-rich films with no In, such forms nearly always lie over their site's form at +1 in HSE06, even with the Fermi level at the conduction edge."], "atoms": [{"line": "O 1s of atom 167", "is": "a hydroxyl's O", "neighbours_(and_how_many_O_each_metal_has)": "Zn at 1.92 Å (4 O), In at 2.28 Å (6 O), In at 2.33 Å (5 O); H at 0.991 Å", "from_the_defect_Å": 0.99, "in_the_perfect_film": "Zn at 2.00 Å (4 O), In at 2.10 Å (4 O), In at 2.15 Å (5 O), In at 2.40 Å (6 O)", "moved_from_there_Å": 1.22, "initial-state_shift_in_r²SCAN_eV": 0.68, "of_which_the_change_from_the_perfect_film_eV": -0.35, "shift_with_the_hole_eV": {"r²SCAN": 1.14, "LAK": 1.21, "HSE06": 1.1}}, {"line": "In 3d of atom 21", "is": "a metal with a share of the trapped electrons", "neighbours": "O at 2.07, 2.17 and 2.18 Å; nearest metal In at 2.97 Å", "from_the_defect_Å": 4.15, "in_the_perfect_film": "O at 2.01, 2.07, 2.10 and 2.13 Å; nearest metal Zn at 2.94 Å", "moved_from_there_Å": 0.29, "s_electrons_gained_in_r²SCAN": 0.16, "initial-state_shift_in_r²SCAN_eV": 0.23, "of_which_the_change_from_the_perfect_film_eV": -0.33, "shift_with_the_hole_eV": {"r²SCAN": -0.4, "LAK": -0.4, "HSE06": -0.43}}], "other_atoms_within_4_Å": {"columns": "the atom (and its neighbours), its distance from the defect in Å, its initial-state shift in r²SCAN, and the change in that from the perfect film, in eV", "rows": ["O 118 (InGaZn) 1.77 0.08 0.15", "Zn 69 (4 O) 2.44 0.24 -0.22", "O 117 (In2Ga) 2.46 -0.44 -0.18", "O 73 (In3Ga) 2.47 -0.28 -0.38", "Zn 64 (4 O) 2.48 -0.25 0.01", "In 12 (6 O) 2.59 0.13 -0.06", "In 30 (5 O) 2.85 0.11 0.10", "O 74 (In2Zn2) 2.89 -0.10 -0.22", "O 83 (In2Zn) 2.97 -0.43 -0.16", "In 11 (5 O) 2.99 0.17 -0.08", "Ga 53 (4 O) 3.23 0.19 0.07", "O 149 (Ga2Zn2) 3.26 0.29 -0.17", "In 14 (6 O) 3.40 -0.03 0.06", "Zn 58 (4 O) 3.53 -0.16 -0.07", "O 143 (Ga2Zn) 3.78 0.04 -0.04", "O 146 (In3) 3.86 -0.01 0.08", "O 84 (In2GaZn) 3.96 0.20 -0.05", "O 90 (InGaZn) 4.00 0.01 -0.06"]}, "initial-state_shifts_in_r²SCAN_of_the_cell's_98_O_other_than_a_hydroxyl's": {"mean_change_from_the_perfect_film_of_the_10_within_4_Å_eV": -0.1, "greatest_eV": {"here": 0.55, "at_the_same_sites_in_the_perfect_film": 0.68}, "number_over_+0.8_eV": {"here": 0, "at_the_same_sites_in_the_perfect_film": 0}}, "rough_addition_to_the_shifts_beside_the_defect_if_it_were_alone,_with_no_background_or_free_carriers,_as_a_point_charge_in_the_film's_calculated_static_permittivity_eV": -0.19, "mean_seconds_for_one_hole_on_16_vCPUs,_with_the_last_two_starting_from_r²SCAN's_orbitals": {"the start in PBEsol": 214, "r²SCAN": 334, "LAK": 466, "HSE06": 2475}, "run_times": ["r²SCAN ground state, with core levels and field gradients, in VASP, 2 runs (171 to 172 atoms): 444 to 657 s each on 16 vCPUs (AMD EPYC).", "single points with a core hole in r²SCAN, then LAK, then HSE06, in VASP, 2 runs (172 atoms): 2,599 to 4,381 s each on 16 vCPUs (Intel Xeon).", "LAK ground state, with core levels and field gradients, in VASP (172 atoms): 898 s on 16 vCPUs (Intel Xeon).", "HSE06 ground state, with core levels and field gradients, in VASP (172 atoms): 2,927 s on 16 vCPUs (Intel Xeon)."]}